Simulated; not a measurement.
{"step": "Co(acac)3* + H* → Co(acac)2* + Hacac*", "covered_by": "H*, 16 in the cell, or 10.2 a nm²", "abbreviations": {"Hacac": "acetylacetone (enol), C5H8O2", "acac": "acetylacetonate, C5H7O2"}, "face": "CoSi(100)", "about": "Part of a network of reactions for the thermal atomic layer deposition of CoSi on itself. The slab was cut from the crystal at rev-vdW-DF2's lattice (a = 4.419 Å), and is 7.5 Å thick, with its lowest 50% of atoms held and Co and Si outermost. In rev-vdW-DF2 it had the lowest surface energy, by only 1 to 3%, of 29 endings of 6 low-index faces that aren't polar, each in its smallest cell, at chemical potentials midway between those of the film's equilibria with its two neighbouring solids. In rev-vdW-DF2's tests of this slab with Cl, CO and an adatom, a finer k-mesh than the energies' moved an energy of adsorption by up to 0.008 eV (0.5%), a wider cell (where the site was the same) by 0.005 eV (0.3%), and more held layers by 0.01 eV (0.7%), where the percentages are of those energies' mean size. The clean slab has no moment in rev-vdW-DF2, but r²SCAN+rVV10 has a magnetic state that is 20 meV an atom lower, which isn't used.", "method": "Plane-wave PAW DFT in our DFT code. rev-vdW-DF2 made the structures and vibrations, from starts that learned potentials proposed, and r²SCAN+rVV10, optB88-vdW and RPBE are single points on those structures. optB88-vdW is close kin to rev-vdW-DF2, so their agreement shows little. RPBE has no dispersion, so it binds large fragments too weakly, to the slab and to each other. A star marks what is adsorbed. Energies are electronic, with no zero-point energy unless they say so. PET-MAD ran with D3 dispersion. The slab is Co64Si64, with its lowest 64 atoms held, in a cell of 1.56 nm² by 27.5 Å, with a dipole correction. Its k-mesh is 2×2 shifted for structures and 2×2 shifted for energies, which are extrapolated from a Gaussian smearing of 0.2 eV. Each energy had a search for lower electronic states. rev-vdW-DF2's also tested for a magnet, and the other methods have spin only where it found one. In a bond or a structure the slab's atoms are marked (s) and the layer's (l), and z is from the slab's highest atom under the layer alone. Atoms count as bonded within 1.22 times the sum of their covalent radii plus 0.1 Å, and hollows of different stacking aren't told apart. Wavenumbers are with the slab held still, so by the reduced mass the stretch of a bond to one of its atoms is too low, by up to about half where that atom is much the lighter. The layer is held still too, so the stretch of a heavy atom's bond to one of its light atoms can be several times too low. The layer's copies are spectators, and whatever the equation names is added to them. Every structure has that same count, which stay whole on the slab but are arranged anew, and its energy is taken against the layer alone, as its own search arranged it, which needn't be the lowest way. What is added can squeeze the spectators into the rest of a small cell, which can cost more than on a wide face at this coverage. Only a metal atom that is added, bare or in a complex, may bond to spectators, and not if one of its ligands is their like. Any other bond to one counts as another species, and so as another step. Whether such a layer would form, or last at a process's temperature, isn't tested here. Each reactant and product is at its lowest found, in a cell of its own with the whole layer. But Co(acac)3* was sought by landing the free molecule, so a lower form may lie behind a barrier. A path may pass through such a form, and the values still count from the given one.", "the_layer_alone_in_rev-vdW-DF2": {"copies_by_their_bonds": {"H to 1 Co": 8, "H to 1 Co and 1 Si": 8}}, "search": "The learned potential PET-MAD began 64 scans, tried tops in 96 further arrangements of the spectators, and refined the lowest. DFT tried 3 of its lowest paths, and a lower one may exist. Moves between sites, of the spectators too, are taken to be faster than the step.", "known_errors": ["Against 15 barriers of small molecules on Ru, Rh, Ir and NiAl, derived from measurements (three are those of functionals that match molecular beams, one of them RPBE), the mean absolute error was 0.41 eV (46% of the mean size) in rev-vdW-DF2, 0.50 (55%) in r²SCAN+rVV10, 0.35 (39%) in optB88-vdW and 0.16 (18%) in RPBE. On average rev-vdW-DF2 put the 7 from the gas 0.56 eV (77%) too low, the 5 splittings on the surface 0.29 eV (31%) too low and the 3 recombinations 0.28 eV (22%) too high. In rev-vdW-DF2, 29 differences between them of over 0.2 eV (0.87 on average) were 58% off, and 86% had the right sign. So rev-vdW-DF2 missed our pass mark (0.2 eV and 25%, with differences under 50% off and 85% right in sign). RPBE met it. Trends between faces are barely tested. No measured case had a halogen, a precursor or a large ligand, or was on Mo or a silicide.", "In all 26 whole reactions that were checked against tabulated enthalpies (of metal halides, carbonyls and RuO₄), all four methods put the way from the gaseous precursor to the film too far uphill, by a mean 1.6 to 1.9 eV a molecule (47% to 57% of the mean size). Their spread doesn't show this error, and how it's shared among the steps is unknown.", "That check is of clean faces. Among spectators only two values were checked, water's binding among O on Ru and CO's barrier to burning among O on Rh (with 0.44 of a layer, against the measured 0.5), and the mean absolute error was 0.18 eV (20% of the mean size) in rev-vdW-DF2, 0.33 (37%) in r²SCAN+rVV10, 0.18 (21%) in optB88-vdW and 0.27 (30%) in RPBE. These are too few for a pass.", "A lower arrangement may exist. A fragment that is no step's reactant has seldom had such a start.", "Of 161 random states and tops on covered faces, a search twice as long from another seed found one lower by over 0.1 eV for 29 (18%), by 1.12 eV at most, and only a higher one for 25. It found one for 1 of the 2 that had none.", "In 14 random cases with no spin in the narrower cells, VASP's r²SCAN+rVV10 gave the saddles' heights over their two ends within 0.008 eV of this program's on average (1.0% of their mean size), and 0.04 eV at worst."], "outcome": "The top is a saddle that was converged on DFT's forces, with a negative curvature along its mode. DFT relaxations from its two sides gave the structures before and after it. Those could stop at 0.05 eV/Å, so either may be a shelf and no true minimum. It's the highest point of a path of several stages, not all of which DFT followed.", "top_above_the_reactants_eV": {"covered": {"rev-vdW-DF2": 0.91, "r²SCAN+rVV10": 0.89, "optB88-vdW": 1.18, "RPBE": 2.83, "range": "1.94 eV, 134% of their mean size (0.29 eV without RPBE)"}, "clean": {"rev-vdW-DF2": 0.96, "r²SCAN+rVV10": 1.09, "optB88-vdW": 1.02, "RPBE": 1.01}}, "rates": {"about": "By transition-state theory, at kT/h over the highest in free energy of the top and the two sides, with no tunnelling, diffusion or count of equivalent paths. Where two fragments meet, a constant is per site, and is to be multiplied by both coverages. The adsorbate's atoms vibrate harmonically on a rigid slab, with imaginary modes and those under 50 cm⁻¹ raised to that, which understates the entropy of what is loosely bound. They leave out the layer's own vibrations and the entropy of its arrangements. The products apart have no energy here, so no rise to them is counted.", "°C": [200, 300, 400], "forward": {"rev-vdW-DF2_zero_point_change_to_the_top_eV": -0.14, "rev-vdW-DF2_prefactor_over_the_top_at_300_°C_per_s": "2.3e+10", "log10_rate_constant_per_s": {"rev-vdW-DF2": [2.1, 3.5, 4.6], "r²SCAN+rVV10": [2.3, 3.7, 4.7], "optB88-vdW": [-0.8, 1.2, 2.5], "RPBE": [-18.4, -13.4, -9.8], "range": [20.7, 17.1, 14.5], "range_without_RPBE": [3.1, 2.5, 2.2]}}}, "in_rev-vdW-DF2": {"apart": {"Co(acac)3*": "it lies clear of the slab", "H*": "H to 1 Co", "Co(acac)2*": "Co to 1 Si; O to 1 Co; C to 1 Co"}, "along_the_path": {"before": {"eV_against_the_top_on_the_structures_mesh": -0.52, "parting_Co1–O15_Å": 1.95, "forming_O7–H44_Å": 2.44, "bonded": "C to 1 Co (×2); O to 1 Si; O to 1 Co; H to 1 Co and 1 Si"}, "top": {"eV_against_the_top_on_the_structures_mesh": 0.0, "parting_Co1–O15_Å": 2.01, "forming_O7–H44_Å": 1.32, "bonded": "C to 1 Co (×2); O to 1 Si; O to 1 Co; H to 1 Co"}, "after": {"eV_against_the_top_on_the_structures_mesh": -0.24, "parting_Co1–O15_Å": 2.01, "forming_O7–H44_Å": 1.01, "bonded": "C to 1 Co (×2); O to 1 Si; O to 1 Co"}}, "at_the_top": {"bonds_to_the_slab_Å": {"C8–Co(s)": [2.11], "C10–Co(s)": [2.02], "O15–Si(s)": [1.76], "O29–Co(s)": [2.08], "H44–Co(s)": [1.78]}, "own_bonds_Å": {"C2–C6": 1.49, "Co1–O7": 2.19, "C6–O7": 1.31, "C6–C8": 1.41, "C8–C10": 1.46, "C10–C11": 1.5, "Co1–O15": 2.01, "C10–O15": 1.44, "C16–C20": 1.5, "Co1–O21": 1.97, "C20–O21": 1.27, "C20–C22": 1.43, "C22–C24": 1.38, "C24–C25": 1.49, "Co1–O29": 1.92, "C24–O29": 1.34, "C30–C34": 1.51, "Co1–O35": 1.87, "C34–O35": 1.28, "C34–C36": 1.4, "C36–C38": 1.4, "C38–C39": 1.51, "Co1–O43": 1.89, "C38–O43": 1.28}, "bader_charge_e": -0.82, "bader_charges_e": {"Co1": 1.31, "C2": 0.02, "C6": 0.67, "O7": -1.07, "C8": -0.1, "C10": 0.3, "C11": 0.02, "O15": -1.25, "C16": 0.0, "C20": 0.81, "O21": -1.07, "C22": -0.05, "C24": 0.62, "C25": 0.01, "O29": -1.09, "C30": 0.02, "C34": 0.74, "O35": -1.08, "C36": -0.06, "C38": 0.75, "C39": 0.02, "O43": -1.08}, "work_function_eV": {"the_layer_alone": 4.95, "with_it": 3.6}, "moment_of_the_cell_μB": 0.69, "wavenumbers_cm-1": "1126i 42 51 53 60 65 86 94 95 97 101 105 112 121 136 144 161 164 173 179 186 196 209 218 219 226 236 251 259 268 271 293 309 316 348 356 395 411 424 433 446 451 454 480 505 535 552 569 608 621 629 650 652 663 675 749 758 777 793 851 900 903 921 933 942 952 985 986 990 995 1001 1003 1006 1007 1014 1015 1020 1043 1069 1148 1174 1189 1229 1230 1273 1324 1334 1338 1340 1343 1345 1347 1367 1397 1399 1401 1403 1411 1416 1419 1422 1423 1425 1425 1430 1442 1451 1465 1508 1536 1543 2909 2914 2921 2938 2950 2952 2982 2990 2992 2998 3003 3006 3016 3036 3039 3043 3048 3048 3051 3094 3116", "to_the_nearest_spectators_Å": ["H28–H(l) 2.03", "H13–H(l) 2.11", "H17–H(l) 2.22"], "structure_Å": "Co1 0.00 0.00 3.24; C2 -0.06 3.87 3.46; H3 0.94 4.24 3.24; H4 -0.07 3.48 4.50; H5 -0.79 4.69 3.40; C6 -0.41 2.75 2.54; O7 0.54 1.89 2.27; C8 -1.74 2.53 2.11; H9 -2.46 3.27 2.47; C10 -2.29 1.22 1.81; C11 -3.57 0.84 2.50; H12 -3.33 0.49 3.51; H13 -4.09 0.03 1.96; H14 -4.26 1.70 2.56; O15 -1.39 0.10 1.78; C16 -0.69 -4.11 4.10; H17 -1.19 -4.51 3.20; H18 -1.46 -3.92 4.86; H19 0.03 -4.86 4.44; C20 -0.02 -2.82 3.71; O21 -0.71 -1.76 3.76; C22 1.36 -2.83 3.35; H23 1.97 -3.67 3.67; C24 2.00 -1.77 2.73; C25 3.47 -1.58 2.86; H26 3.60 -0.66 3.46; H27 3.95 -2.43 3.36; H28 3.97 -1.41 1.89; O29 1.33 -0.79 2.10; C30 -2.30 1.63 6.31; H31 -2.08 1.95 7.34; H32 -2.70 2.48 5.74; H33 -3.07 0.85 6.33; C34 -1.07 1.09 5.62; O35 -1.24 0.80 4.38; C36 0.14 0.97 6.31; H37 0.17 1.26 7.36; C38 1.32 0.50 5.71; C39 2.61 0.45 6.49; H40 2.48 0.77 7.52; H41 3.36 1.08 6.00; H42 3.00 -0.58 6.48; O43 1.41 0.11 4.49; H44 0.52 1.62 0.98; Co(s) -2.11 2.21 0.06; Si(s) -1.00 -0.04 0.07; Co(s) 1.22 -1.04 0.04; Co(s) 0.49 1.50 -0.79; H(l) 2.87 -0.87 0.28; H(l) -5.98 -0.46 1.16; H(l) -2.33 -3.88 1.40"}}, "notes": ["Co(acac)3* is bound differently on the clean face (C to 1 Co (×2); O to 1 Si; O to 1 Co), so the two faces' values are of unlike states.", "Some of the clean face's values are from a cell of another width."], "doubts": ["Some of these results are doubtful; see the notes after them."], "notes_on_the_results": {"doubts": ["The top has a moment, but r²SCAN+rVV10 would make the whole slab a magnet. So that method ran without spin, and its energy includes rev-vdW-DF2's change with spin, of -0.08 eV.", "The clean face's top has a moment, but r²SCAN+rVV10 would make the whole slab a magnet. So that method ran without spin, and its energy includes rev-vdW-DF2's change with spin, of -0.00 eV.", "Past the top the new bond has formed, but the products are still joined. DFT didn't follow the rest of the way, so the barrier may be too low.", "On the clean face, past the top the new bond has formed, but the products are still joined. DFT didn't follow the rest of the way, so the barrier may be too low."]}, "run_times": ["a search for a fragment's layers with the learned potential PET-MAD (165 atoms): 6,448 s on 16 vCPUs (Intel Xeon).", "anneals by molecular dynamics, and relaxations with a learned potential, and not DFT (144 atoms): 47 s on one shared H100.", "relaxations with a learned potential, and not DFT (144 atoms): 1 s on one shared H100.", "rev-vdW-DF2 relaxation of a slab in our DFT code, 4 runs (144 atoms): 123 to 362 s each on 16 vCPUs (AMD EPYC, Intel Xeon).", "rev-vdW-DF2 single point on a slab in our DFT code, with a search for lower electronic states, 5 runs (144 to 188 atoms): 45 to 1,797 s each on 16 vCPUs (AMD EPYC, Intel Xeon).", "a search for a fragment's poses with the learned potential PET-MAD (171 atoms): 3,131 s on 16 vCPUs (AMD EPYC).", "a search for a step's saddles with the learned potential PET-MAD, 2 runs (172 to 188 atoms): 8,935 to 9,505 s each on 16 vCPUs (AMD EPYC, Intel Xeon).", "a search for a fragment's poses among spectators with the learned potential PET-MAD (187 atoms): 1,911 s on 16 vCPUs (AMD EPYC).", "rev-vdW-DF2 search for a saddle and its ends in our DFT code, with the learned potential PET-MAD choosing the steps (188 atoms): 9,362 s on 16 vCPUs (Intel Xeon).", "r²SCAN+rVV10 single point on a slab in our DFT code, with a search for lower electronic states, 2 runs (144 to 188 atoms): 218 to 938 s each on 16 vCPUs (AMD EPYC, Intel Xeon).", "optB88-vdW single point on a slab in our DFT code, with a search for lower electronic states, 2 runs (144 to 188 atoms): 55 to 1,919 s each on 16 vCPUs (AMD EPYC, Intel Xeon).", "RPBE single point on a slab in our DFT code, with a search for lower electronic states, 2 runs (144 to 188 atoms): 41 to 2,262 s each on 16 vCPUs (AMD EPYC, Intel Xeon).", "rev-vdW-DF2 force constants of an adsorbate by finite differences in our DFT code, 8 runs (188 atoms): 2,128 to 4,878 s each on 16 vCPUs (Intel Xeon)."]}